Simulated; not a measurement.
{"what": "The passage of one Ti atom through monolayer 1T-HfS₂ with one S vacancy in the upper face.", "series": ["Metals through monolayer 1T-HfS₂ with one S vacancy in the upper face (the metal changes)", "Ti through openings in monolayer 1T-HfS₂ (the opening changes)", "Ti through sheets with one chalcogen vacancy in the upper face (the sheet changes)"], "method": "Plane-wave PAW DFT in our DFT code, with a smooth cutoff about 360 eV, Gaussian smearing of 0.01 eV, a dipole correction and a search for lower electronic states at each minimum and top. Structures, and every value that names no other method, are from r²SCAN+rVV10 on Γ alone, at its own lattice constant. The values of HSE06+rVV10, rev-vdW-DF2, RPBE are single points at those structures, and not their own minima or saddles. HSE06's rVV10 has our DFT code's own fitted damping. RPBE has no dispersion. Each value under energies includes the change that r²SCAN+rVV10 gave on a Γ-centred 3×3 k-mesh. The periodic cell is neutral, with one guest, and the sheet free-standing, with no substrate, metal film or field. Energies are static, with no zero-point or thermal terms, and with collinear spin and no spin–orbit coupling.", "search": "The learned potential PET-MAD-S 1.6 proposed the structures: it dropped the atom on up to ten spots of each face (or of one, where they're alike) and put it at 16 random places in the sheet, all within 2.7 Å of the defect's middle, and relaxed 15 ways through, of which 3 had their minima relaxed in DFT. The minima and tops given here were then relaxed in r²SCAN+rVV10, with every atom free and the cell fixed, the tops by a climbing elastic band. The atom was also dropped into the widest channel in r²SCAN+rVV10 itself. The path is the lowest over all those hops, which may be joined through copies by symmetry. Hops that looked far lower than the highest weren't climbed. No path was tried on which the atom stays behind in place of one of the sheet's, so a lower route may exist.", "lab_check": "The barriers are unchecked, as we found no measured one for a metal's passage through a known opening. Against related measurements, mostly on supported sheets or bulk crystals, r²SCAN+rVV10 missed two of our marks. Taking a top under the free atom's energy plus 0.3 eV as passable, it gave 4 of 5 reported outcomes (3 of them inferred with DFT's help), but not the only one that was blocked, Au at bilayer silica. For K on graphene it gave a binding 46% (0.46 eV) stronger, and a height just over 7% lower, than those on graphite, against marks of 25% and 7%. It met our marks on 6 bond lengths in graphene's holes (1.2% off on average; 4 are EXAFS fits of N-doped carbon powders) and on adatoms' sites and magnetism (5 of 6 right, but not Co's site).", "known_errors": "The search can miss a lower path or minimum. A second one, with other random starts and twice the effort, moved 5 of 58 random cases' barriers by over 0.1 eV: one down by 0.4 eV (53%), and four up by 8 to 14%. Another learned potential led DFT to a barrier over 0.1 eV lower in 2 of 27 (by 4 to 5%), and to such a deeper minimum in 1 of 28 (by 7% of its binding). Cells about twice as large moved 10 barriers by 0.05 eV on average (1.5% of their mean, but 45% of the smallest), and their binding energies by up to 7%, though the cases that depend most on the k-mesh weren't among them. In 4 cases VASP, on the same structures, differed by up to 0.02 eV in the barrier (at most 8%) and up to 0.13 eV in the binding energy (29% of that one).", "definitions": "A minimum counts if the guest has pulled none of the sheet's atoms from its place and lies within 3.5 Å of the defect's axis, or else only where no other was found. A landing is the lowest such one that an atom dropped from that side relaxed into, which can lie within the sheet, or at which the proposed paths stopped at over 1.9 Å from the middle on that side, if the way from there has the same top. A barrier is the path's top over that landing, so it leaves out the energy to get away again afterwards. The binding energy is the free atom's and the empty sheet's, less that of the deepest minimum that counts, which needn't lie on the path. A height is over the sheet's middle plane, as that lies about the atom. The solid metal is hcp Ti.", "doubts": ["Some of these results are doubtful; see the notes after them."], "empty_sheet": {"cell": "Hf16S31", "unstrained_lattice_constant_A": 3.633, "faces_are_alike": false, "widest_straight_channel_radius_to_the_nuclei_A": 2.03, "cell_moment_muB": {"r²SCAN+rVV10": 0.0, "HSE06+rVV10": 0.0, "rev-vdW-DF2": 0.0, "RPBE": 0.0}, "highest_filled_and_lowest_empty_level_from_the_upper_vacuum_eV": {"r²SCAN+rVV10": [-5.13, -4.97], "HSE06+rVV10": [-5.17, -4.81]}, "about": "This is the lowest form that was found from starts near the plain cut. One whose atoms have hopped to other sites could be lower.", "largest_move_as_the_opening_relaxed_A": 0.41}, "free_atom_moment_muB": {"r²SCAN+rVV10": 4.0, "HSE06+rVV10": 2.0, "rev-vdW-DF2": 3.47, "RPBE": 3.67}, "energies": {"barrier_from_above_eV": {"r²SCAN+rVV10": 2.34, "HSE06+rVV10": 2.38, "rev-vdW-DF2": 1.73, "RPBE": 1.88}, "barrier_from_below_eV": {"r²SCAN+rVV10": 2.75, "HSE06+rVV10": 2.7, "rev-vdW-DF2": 2.43, "RPBE": 2.45}, "binding_energy_eV": {"r²SCAN+rVV10": 4.46, "HSE06+rVV10": 4.29, "rev-vdW-DF2": 4.96, "RPBE": 4.33}, "top_over_the_free_atom_eV": {"r²SCAN+rVV10": -1.71, "HSE06+rVV10": -1.58, "rev-vdW-DF2": -2.54, "RPBE": -1.88}, "deepest_minimum_over_the_solid_metal_eV": {"r²SCAN+rVV10": 0.42}, "top_over_the_solid_metal_eV": {"r²SCAN+rVV10": 3.16}, "deepest_minimum_over_an_adatom_on_the_perfect_sheet_eV": {"r²SCAN+rVV10": -0.36, "HSE06+rVV10": -0.49, "rev-vdW-DF2": -0.26, "RPBE": -0.26}, "top_over_an_adatom_on_the_perfect_sheet_eV": {"r²SCAN+rVV10": 2.39, "HSE06+rVV10": 2.21, "rev-vdW-DF2": 2.17, "RPBE": 2.18}}, "agreement": {"barrier_from_above": "The 4 functionals span 0.65 eV (28% of r²SCAN+rVV10's value), and agree on the sign.", "binding_energy": "The 4 functionals span 0.67 eV (15% of r²SCAN+rVV10's value), and agree on the sign.", "top_over_the_free_atom": "The 4 functionals span 0.96 eV (56% of r²SCAN+rVV10's value), and agree on the sign."}, "rates": {"about": "log₁₀ of the passages a second of an atom at the upper landing, by Arrhenius's law with an assumed, and not calculated, attempt frequency of 10¹³ per second. It leaves out getting away on the far side, and the atom's leaving by easier ways.", "at_100_C": {"r²SCAN+rVV10": -18.6, "HSE06+rVV10": -19.1, "rev-vdW-DF2": -10.4, "RPBE": -12.4, "spread_in_decades": 8.8}, "at_400_C": {"r²SCAN+rVV10": -4.5, "HSE06+rVV10": -4.8, "rev-vdW-DF2": 0.0, "RPBE": -1.1, "spread_in_decades": 4.9}}, "landing_from_above": {"height_A": 2.19, "nearest_neighbours_A": {"S": [2.43, 2.43], "Hf": [2.95, 2.95, 3.38]}, "guest_hirshfeld_moment_muB": 1.75, "guest_bader_charge_e": 0.79, "largest_move_of_a_sheet_atom_A": 0.41, "cell_moment_muB": {"r²SCAN+rVV10": 2.0, "HSE06+rVV10": 2.0, "rev-vdW-DF2": 2.0, "RPBE": 2.0}, "highest_filled_and_lowest_empty_level_from_the_upper_vacuum_eV": {"r²SCAN+rVV10": [-4.74, -4.58], "HSE06+rVV10": [-4.79, -4.43]}}, "landing_from_below": {"height_A": -2.02, "nearest_neighbours_A": {"S": [2.31, 2.31, 2.31], "Hf": [2.92, 2.93, 2.93]}, "guest_hirshfeld_moment_muB": 0.0, "guest_bader_charge_e": 1.03, "largest_move_of_a_sheet_atom_A": 0.27, "cell_moment_muB": {"r²SCAN+rVV10": 0.0, "HSE06+rVV10": 0.0, "rev-vdW-DF2": 0.0, "RPBE": 0.0}, "highest_filled_and_lowest_empty_level_from_the_upper_vacuum_eV": {"r²SCAN+rVV10": [-5.59, -5.14], "HSE06+rVV10": [-5.67, -5.01]}}, "top_of_the_path": {"height_A": -0.41, "nearest_neighbours_A": {"S": [2.31, 2.35, 2.46, 2.65], "Hf": [2.87, 2.91, 2.96]}, "guest_hirshfeld_moment_muB": 0.72, "guest_bader_charge_e": 1.38, "sheet_bonds_opened": ["Hf–S from 2.49 to 4.96 Å", "Hf–S from 2.59 to 4.28 Å"], "sheet_bonds_made": ["Hf–S from 4.21 to 2.62 Å", "Hf–S from 4.58 to 2.76 Å"], "largest_move_of_a_sheet_atom_A": 1.76, "cell_moment_muB": {"r²SCAN+rVV10": 2.0, "HSE06+rVV10": 2.0, "rev-vdW-DF2": 2.0, "RPBE": 2.0}, "highest_filled_and_lowest_empty_level_from_the_upper_vacuum_eV": {"r²SCAN+rVV10": [-5.07, -4.89], "HSE06+rVV10": [-5.14, -4.75]}, "energy_of_bending_the_sheet_alone_eV": 4.06}, "lower_minimum_away_from_the_opening": {"under_the_deepest_that_counts_eV": 0.09, "height_A": -2.32, "from_the_axis_A": 3.69, "nearest_neighbours_A": {"S": [2.31, 2.32, 2.33], "Hf": [2.92, 3.03, 3.05]}}, "path": {"about": "From above to below, in r²SCAN+rVV10, without the finer mesh. Energies count from the landing from above, and the images' include the smearing's entropy.", "steps": [{"minimum_eV": 0.0, "height_A": 2.19, "nearest_neighbours_A": {"S": [2.43, 2.43], "Hf": [2.95, 2.95, 3.38]}}, {"hop": "climbed", "top_eV": 1.59, "images_height_A": [2.19, 1.43, 1.39, 1.52, 1.6, 1.56, 0.97, 0.81, 0.29], "images_eV": [0.0, 0.37, 0.53, 0.9, 1.18, 1.59, 1.34, 1.37, 1.27], "images_cell_moment_muB": [2.0, 0.0, 0.0, 0.0, 0.0, 2.0, 2.0, 2.0, 2.0]}, {"minimum_eV": 1.27, "height_A": 0.29, "nearest_neighbours_A": {"S": [2.3, 2.31, 2.35, 2.44], "Hf": [2.92, 2.96, 3.24, 3.44]}}, {"hop": "climbed", "top_eV": 2.05, "images_height_A": [0.29, 0.52, 0.41, -0.41, -0.98, -1.23, -1.43, -1.54, -2.32], "images_eV": [1.27, 1.41, 1.33, 2.05, 1.75, 1.79, 1.02, 0.53, -0.59], "images_cell_moment_muB": [2.0, 2.0, 2.0, 2.0, 0.0, 0.0, 0.0, 0.0, 0.0], "its_dips_relaxed": [{"minimum_eV": 1.24, "height_A": 0.82, "nearest_neighbours_A": {"S": [2.29, 2.34, 2.36, 2.47], "Hf": [2.84, 3.15, 3.41]}}]}, {"minimum_eV": -0.59, "height_A": -2.32, "nearest_neighbours_A": {"S": [2.31, 2.32, 2.33], "Hf": [2.92, 3.03, 3.05]}}, {"hop": "climbed", "top_eV": 1.08, "images_height_A": [-2.32, -2.38, -2.7, -2.68, -2.68], "images_eV": [-0.59, -0.17, 1.08, 0.74, 0.62], "images_cell_moment_muB": [0.0, 0.0, 0.0, 0.0, 0.0]}, {"minimum_eV": 0.62, "height_A": -2.68, "nearest_neighbours_A": {"S": [2.39, 2.39, 2.41], "Hf": [2.72]}}, {"hop": "climbed", "top_eV": 1.15, "images_height_A": [-2.68, -2.71, -2.73, -2.34, -2.02], "images_eV": [0.62, 0.55, 1.15, 0.12, -0.5], "images_cell_moment_muB": [0.0, 0.0, 0.0, 0.0, 0.0], "its_dips_relaxed": [{"minimum_eV": 0.54, "height_A": -2.71, "nearest_neighbours_A": {"S": [2.39, 2.39, 2.4], "Hf": [2.77]}}]}, {"minimum_eV": -0.5, "height_A": -2.02, "nearest_neighbours_A": {"S": [2.31, 2.31, 2.31], "Hf": [2.92, 2.93, 2.93]}}], "crosses_this_far_from_the_axis_A": 2.8, "higher_paths_tops_eV": [2.43]}, "structures": {"about": "Cartesian positions in Å, from r²SCAN+rVV10, of the guest and of 24 of the sheet's atoms about its way.", "cell": [[14.533, 0.0, 0.0], [-7.267, 12.586, 0.0], [0.0, 0.0, 17.0]], "empty": ["Hf -2.09 1.21 -0.27", "S -1.76 -1.01 -1.39", "Hf -3.67 4.26 0.06", "S -1.82 3.06 1.38", "S -3.79 2.19 -1.58", "Hf 0.00 -2.41 -0.27", "S 1.74 -3.10 1.38", "Hf 2.09 1.21 -0.27", "S 3.56 0.04 1.38", "S 1.76 -1.01 -1.39", "Hf 0.00 4.20 0.01", "S 1.82 3.06 1.38", "S 0.00 2.03 -1.39", "S 0.00 6.27 1.46", "S -1.83 5.25 -1.41", "Hf 3.67 4.26 0.06", "S 3.79 2.19 -1.58", "S 1.83 5.25 -1.41", "Hf -5.52 1.04 0.06", "S -3.56 0.04 1.38", "S -5.46 -1.04 -1.41", "S -5.44 3.14 1.50", "Hf -3.64 -2.10 0.01", "S -1.74 -3.10 1.38"], "landing_from_above": ["Ti 0.00 1.47 1.95", "Hf -1.79 1.07 -0.36", "S -1.80 -1.11 -1.53", "Hf -3.62 4.18 0.03", "S -1.78 3.04 1.40", "S -3.72 2.18 -1.50", "Hf 0.00 -2.20 -0.12", "S 1.76 -3.06 1.45", "Hf 1.79 1.07 -0.36", "S 3.45 0.05 1.35", "S 1.80 -1.11 -1.53", "Hf 0.00 4.15 -0.10", "S 1.78 3.04 1.40", "S 0.00 2.21 -1.76", "S 0.00 6.22 1.45", "S -1.86 5.28 -1.44", "Hf 3.62 4.18 0.03", "S 3.72 2.18 -1.50", "S 1.86 5.28 -1.44", "Hf -5.44 1.07 0.05", "S -3.45 0.05 1.35", "S -5.45 -1.03 -1.40", "S -5.41 3.12 1.52", "Hf -3.65 -2.09 0.01", "S -1.76 -3.06 1.45"], "landing_from_below": ["Ti 0.00 0.00 -2.12", "Hf -1.91 1.10 -0.19", "S -1.94 -1.12 -1.56", "Hf -3.62 4.22 0.04", "S -1.81 3.05 1.41", "S -3.68 2.12 -1.51", "Hf 0.00 -2.20 -0.20", "S 1.74 -3.09 1.41", "Hf 1.91 1.10 -0.19", "S 3.55 0.04 1.41", "S 1.94 -1.12 -1.56", "Hf 0.00 4.18 0.01", "S 1.81 3.05 1.41", "S 0.00 2.24 -1.56", "S 0.00 6.26 1.49", "S -1.83 5.27 -1.41", "Hf 3.62 4.22 0.04", "S 3.68 2.12 -1.51", "S 1.83 5.27 -1.40", "Hf -5.46 1.02 0.04", "S -3.55 0.04 1.41", "S -5.48 -1.05 -1.41", "S -5.43 3.14 1.47", "Hf -3.62 -2.09 0.01", "S -1.74 -3.09 1.41"], "top_of_the_path": ["Ti -1.73 2.47 0.03", "Hf -2.87 0.18 -1.47", "S -1.99 -1.91 -2.33", "Hf -3.82 4.38 0.45", "S -1.90 3.49 2.09", "S -3.73 2.51 -1.39", "Hf -0.04 -2.14 -0.74", "S 1.70 -2.85 1.07", "Hf 2.07 1.02 -0.27", "S 3.61 -0.02 1.25", "S 2.01 -1.02 -1.82", "Hf 0.08 4.57 0.91", "S 1.81 2.85 1.46", "S -0.46 0.59 -0.59", "S 0.03 6.74 1.90", "S -1.63 4.95 -0.88", "Hf 3.63 4.26 0.18", "S 3.67 2.25 -1.53", "S 1.64 5.21 -0.99", "Hf -5.42 1.24 0.10", "S -3.33 0.13 0.98", "S -5.27 -0.86 -1.54", "S -5.57 3.17 1.72", "Hf -3.56 -2.30 -0.14", "S -1.56 -2.91 1.14"]}, "notes_on_the_results": {"doubts": ["The finer k-mesh moved r²SCAN+rVV10's barrier from 2.05 to 2.34 eV, so it probably depends on the cell's size too. On that mesh the guest leaves a band partly filled, which at this coverage costs an energy that a lone atom wouldn't pay."]}, "run_times": ["relaxation with r²SCAN+rVV10 in our DFT code (3 atoms): 8 s on 8 vCPUs (AMD EPYC).", "starting structures, relaxed by the learned potential PET-MAD-S 1.6 (47 atoms): 39 s on 4 vCPUs (AMD EPYC).", "r²SCAN+rVV10 relaxations in our DFT code, with searches for lower electronic states, 29 runs (47 to 48 atoms): 51 to 237 s each on 16 vCPUs (AMD EPYC).", "a search for resting places and paths, by the learned potential PET-MAD-S 1.6 (48 atoms): 393 s on 8 vCPUs (Intel Xeon).", "r²SCAN+rVV10 climbing elastic band in our DFT code, with a search for lower electronic states at its top, 7 runs (48 atoms): 273 to 1,496 s each on 16 vCPUs (AMD EPYC).", "single points in our DFT code, with searches for lower electronic states, by r²SCAN+rVV10, rev-vdW-DF2, RPBE, 5 runs (1 to 48 atoms): 212 to 483 s each on 16 vCPUs (AMD EPYC).", "HSE06+rVV10 single point in our DFT code, started from r²SCAN+rVV10's, with searches for lower electronic states, 3 runs (1 to 48 atoms): 19 to 43 s each on one H100.", "HSE06+rVV10 single point in our DFT code, started from r²SCAN+rVV10's, with searches for lower electronic states, 2 runs (47 to 48 atoms): 31 to 39 s each on one H200.", "single points in our DFT code, with searches for lower electronic states, by r²SCAN+rVV10 (47 atoms): 83 s on 16 vCPUs (AMD EPYC).", "r²SCAN+rVV10 single points of the free atom in our DFT code, from 2 starts of its spin, with searches for lower electronic states (1 atoms): 223 s on 8 vCPUs (Intel Xeon).", "rev-vdW-DF2 single points of the free atom in our DFT code, from 2 starts of its spin, with searches for lower electronic states (1 atoms): 129 s on 8 vCPUs (Intel Xeon).", "RPBE single points of the free atom in our DFT code, from 2 starts of its spin, with searches for lower electronic states (1 atoms): 143 s on 8 vCPUs (Intel Xeon).", "HSE06+rVV10 single points of the free atom in our DFT code, from 2 starts of its spin, with searches for lower electronic states (1 atoms): 151 s on 8 vCPUs (AMD EPYC).", "r²SCAN+rVV10 relaxation of the solid metal in our DFT code (2 atoms): 10 s on 8 vCPUs (AMD EPYC)."]}